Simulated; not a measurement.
{"title": "Selective deposition: binding and first reactions of MoOF₄ [tetrafluorooxomolybdenum] on amorphous HfO₂ with 6.7 OH per nm²", "notation": "A star marks what is bound to the surface.", "series": [{"series": "Selective deposition: MoOF₄ [tetrafluorooxomolybdenum] on each surface", "what_changes": "the surface"}, {"series": "Selective deposition: each precursor on amorphous HfO₂ with 6.7 OH per nm²", "what_changes": "the precursor"}], "method": {"slab": "The slab was cut from a glass that the learned potential PET-MAD-S 1.6 quenched from the melt, and that r²SCAN+rVV10 relaxed to zero stress. Its lower part is held, and carries three split water molecules. That potential placed the water, and annealed the slab, and r²SCAN+rVV10 then chose among several forms. For this record DFT relaxed all but the 49 held atoms of the slab's 105 (Hf₂₈H₁₄O₆₃), in a periodic cell of 11.05 by 10.82 Å at 92° (1.19 nm²) that is 30 Å high.", "dft": "Plane-wave PAW DFT, with a cutoff of 570 eV (around which the plane waves fade out), the Γ point alone, Gaussian smearing of 0.01 eV and a dipole correction. Each gas is one molecule in a box, at the same cutoff. Structures were converged on r²SCAN+rVV10's own forces, to 0.03 eV/Å unless a doubt says otherwise, by our optimiser, in which a learned potential only chooses the next point. Each energy is then a single point with a search for lower electronic states, magnetic ones included. The values in HSE06-D3(BJ), optB88-vdW, rev-vdW-DF2 and ωB97M-V are such single points on r²SCAN+rVV10's structures, and not those methods' own minima or saddles. ωB97M-V was run only where r²SCAN+rVV10 gives the slab a gap of over 1.2 eV in all the states concerned.", "search_for_poses": "Poses of the whole molecule were proposed by the learned potential PET-MAD-S 1.6.0 and another learned potential, from 208 starts and by brief heating. DFT relaxed 6 of the lowest. The bound state is the lowest that stayed whole, of those and of the reactions' own starts, and a lower one may exist.", "search_for_reactions": "The sorts of reaction were chosen by rule, from the molecule's groups and the face's sites. Each was searched with the potential PET-MAD (PET-MAD-S 1.6, learned from r²SCAN without spin), with D3(BJ) added, from many docked starts at a few sites of each kind and from the lowest poses, by climbing from half-made bonds and by driving them. A second search with a learned potential proposed further paths. DFT followed the likeliest paths of the likeliest sorts, going by their tops and by how firmly their products are held. A product is its own path's, and a lower one may lie at another site. A saddle has a negative curvature in DFT, and was followed down on both sides. No barrier was searched for between the gas, the bound state and a path's own start. A lower path, or another reaction altogether, may exist.", "warnings": "The optimiser's points go through the program's interface for dynamics, which can warn of a trajectory's energy whenever the search jumps to an unrelated structure. A real change of electronic state at a given structure shows against its single point, and is then listed as a doubt.", "states": "All of these are r²SCAN+rVV10's, unless a key names another method. An atom's number is its place in the cell, and a bonded neighbour is any atom within about 1.3 times the sum of the covalent radii, which at a saddle can be a mere contact. Energies count from the surface before the step, with any arriving gas far away. An imaginary wavenumber is from DFT's curvature along a direction that the optimiser's model gave, so its size is a lower limit. A slab's gap and edges are those of the whole thin slab at its k-points, surface states and underside included, so they aren't the material's own. Where a molecule has no bound empty level, its LUMO is a state of its box. The dipole is the whole cell's, and is positive where its positive end is on top. Lists of vibrations hold the other atoms still, and so can give a smaller imaginary one. Positions are those of the molecule and the atoms that hold it, with the vacuum along +z."}, "known_errors": ["This method's transition states missed our check against measurements: r²SCAN+rVV10 put 18 of 19, mostly of small molecules on silicon and metals, lower against the gas than experiments do, and was off by 0.38 eV on average (76% of their mean size, or 3.7 decades in a rate at 250 °C), and rev-vdW-DF2 by 0.30 eV (59%). A second check judged r²SCAN+rVV10's mean errors by pass marks that we fixed beforehand. Its measurements are mostly of small molecules, and its desorptions mostly of weakly bound ones, near 200 K. The 55 free-energy barriers to desorption from metals were 22% off, mostly too high, which passes, but is no better than guessing one value for all (rev-vdW-DF2 was 30% off, mostly too low, and misses). Without Au and Ag r²SCAN+rVV10's error is 32%, which would miss. The 31 on bare oxides and graphite were 18% off, which passes (rev-vdW-DF2 was 29% off, and misses). The 20 prefactors of desorption were 1.5 decades off, mostly too high, which only just passes, but is no better than guessing one value for all. The 16 free-energy barriers to a first reaction on metals were 26% off, mostly too low, which misses (rev-vdW-DF2 was 26% off, mostly too low, and misses). The 14 free-energy barriers to a layer's decomposition on metals were 51% off, mostly too high, which misses, and is no better than guessing one value for all (rev-vdW-DF2 was 50% off, and misses). The worst was four times too high, in a perfect layer that left its fragments no free site, and 3 more layers gave no value. The 10 chances that a precursor reacts at a collision were 4.2 decades off, too high in 8, which misses, and is no better than guessing one value for all (rev-vdW-DF2 was 4.0 decades off, too high in 8, and misses). About half of those references are our estimates from the dose that saturates a face, whereas the calculation is for its best site. The 12 chances that H₂ or CH₄ reacts at a collision with a metal were 1.6 decades off, too high in 12, which passes (rev-vdW-DF2 was 1.0 decades off, too high in 10, and passes). The 43 full layers' densities were 27% off, which misses. On metals the outcome was right for 42 of 43 molecules that react on heating, and 18 of 27 that leave whole, which misses. Another 5 of its slowest cases hadn't ended. No rate was checked for a precursor of Mo, Ru or Hf, on a native oxide, or for any precursor on a layer.", "In r²SCAN+rVV10, 39 bound states moved by 0.02 eV on average (1% of the binding), and by 0.2 eV at most. The tops of 34 fastest reactions moved by 0.11 eV (11% of the barrier): four were lower by 0.1 to 0.5 eV, and three were higher, the worst by 0.8 and 1.2 eV. Once a slower reaction's top fell by 0.5 eV, which made it the fastest. Both searches share their potentials and their rules for sites, so they can miss the same path.", "Outside the rates, energies are electronic ones, extrapolated to no smearing, with no zero-point, thermal or entropy terms and no spin–orbit coupling. They hold for this slab and coverage, and the slab's size wasn't varied for this case.", "The face is one ideal slab, without steps, defects or impurities other than any that its description names, and it carries one such molecule in each cell.", "These are calculated steps on ideal slabs, and no forecast of whether or where a film grows, even where the methods agree. A rule that we built on such steps called 22 of 50 published cases of selective deposition rightly (44%), where always saying “no selectivity” gets 25."], "doubts": ["This is one patch of 1.2 nm² of one glass, whose sites differ from each other and from other patches'.", "Some of these results are doubtful; see the notes after them."], "binding": {"value": {"quantity": "adsorption energy, which is negative where it binds. With its sign turned it's the barrier to desorption, if none lies in the way of adsorption", "eV": {"r²SCAN+rVV10": -2.36, "HSE06-D3(BJ)": -2.3, "optB88-vdW": -2.2, "rev-vdW-DF2": -2.08, "ωB97M-V": -2.31}, "agreement": "The slab's 5 methods with dispersion agree on the sign, and span 0.28 eV, or 12% of r²SCAN+rVV10's value."}, "relaxed_poses_above_the_lowest_in_r²SCAN+rVV10_eV": "0.00, 0.35, 0.35, 0.41, 0.45, 1.51. These are the relaxations' own energies, before any search for a lower magnetic state.", "held_by": "1 bond between its Mo and the face's O, 1 bond between its F and the face's Hf and 2 hydrogen bonds between its F and the face's H", "shortest_distances_Å": {"its Mo to the face's O": 1.85, "its F to the face's Hf": 2.05, "its F to the face's H": 1.78}, "its_most_stretched_bond": "Mo–F, by 26%", "states": {"the surface alone": {"bonded_neighbours_Å": {"Hf55": "O103 2.03, O70 2.05, O81 2.11, O97 2.18, O94 2.20, O72 2.21, O51 2.37", "O103": "H104 0.96, Hf55 2.03"}, "bader_charges_e": {"Hf55": 2.74, "O103": -1.26}, "gap_eV": {"r²SCAN+rVV10": 4.29, "HSE06-D3(BJ)": 5.31}, "band_edges_from_the_vacuum_eV": {"r²SCAN+rVV10": {"highest_filled": -5.69, "lowest_empty": -1.4}, "HSE06-D3(BJ)": {"highest_filled": -6.39, "lowest_empty": -1.07}}, "dipole_e_Å": 0.45}, "the free molecule": {"bonded_neighbours_Å": {"Mo106": "O107 1.65, F110 1.84, F108 1.84, F109 1.84, F111 1.84", "F108": "Mo106 1.84"}, "bader_charges_e": {"Mo106": 3.0, "F108": -0.58}, "homo_lumo_gap_eV": {"r²SCAN+rVV10": 4.72, "HSE06-D3(BJ)": 6.05}}, "the bound molecule": {"bonded_neighbours_Å": {"Hf55": "O81 2.03, O70 2.13, O103 2.15, O72 2.15, O94 2.16, O97 2.28, F108 2.05", "O103": "Mo106 1.85, Hf55 2.15", "Mo106": "O107 1.67, O103 1.85, F110 1.86, F109 1.86, F111 1.92, F108 2.32", "F108": "Hf55 2.05, Mo106 2.32"}, "bader_charges_e": {"Hf55": 2.77, "O103": -1.14, "Mo106": 2.98, "F108": -0.77, "sum over the atoms from the gas": -0.42}, "gap_eV": {"r²SCAN+rVV10": 2.41, "HSE06-D3(BJ)": 3.44}, "dipole_e_Å": -0.52}}, "vibrations": {"method": "r²SCAN+rVV10, harmonic, with imaginary wavenumbers written as negative", "moving_atoms": "H4F4MoO3", "zero_point_energy_less_the_reactants_eV": 0.04, "wavenumbers_per_cm": [3843, 3669, 3507, 2373, 1621, 1043, 1008, 874, 762, 720, 703, 690, 685, 651, 643, 543, 536, 442, 400, 370, 341, 321, 306, 278, 266, 258, 223, 213, 189, 136, 120, 106, 92, 54, 41, 35]}, "positions_Å": "Hf55 4.17 4.96 17.06; O70 5.78 5.68 15.87; O72 5.43 3.22 17.18; O81 3.24 5.17 15.27; O94 2.98 6.76 17.20; O97 2.95 3.04 16.96; O103 5.40 6.01 18.47; Mo106 4.80 5.95 20.22; O107 5.91 6.93 21.00; F108 3.37 4.67 18.93; F109 5.58 4.29 20.51; F110 3.54 5.49 21.51; F111 3.52 7.30 19.75"}, "notes_on_the_binding": ["HSE06-D3(BJ)'s values are less sure, since the program warned of the bound molecule (dispersion reference change)."], "reactions": [{"sort": "exchange of its F with the face's O–H", "equation": "O–H* + MoOF₄ → O–MoOF₃* + HF", "reacting_bonds": {"where_the_path's_search_began": "at an OH bonded to one Hf, with the proton of a neighbour, an OH bonded to one Hf", "bonds_to_form": ["H104–F108", "Mo106–O100"], "bonds_to_break": ["O103–H104"], "pairs_that_the_search_drew_together": ["H101–O103"], "bonds_free_to_break_or_stay": ["Mo106–F108", "O100–H101"]}, "outcome": "One saddle was found on the path. The path's end lies 0.05 eV above the saddle, so the whole step needs more than its barrier. The product has a lower form, which a learned potential found and DFT relaxed, and the way to it wasn't calculated.", "doubts": ["Some of these results are doubtful; see the notes after them."], "values": [{"quantity": "barrier, from the bound molecule to the highest saddle", "eV": {"r²SCAN+rVV10": 0.85, "HSE06-D3(BJ)": 0.79, "optB88-vdW": 0.84, "rev-vdW-DF2": 0.85, "ωB97M-V": 1.02}, "agreement": "The slab's 5 methods with dispersion span 0.23 eV, or 27% of r²SCAN+rVV10's value."}, {"quantity": "energy of the highest saddle, from the reactants apart", "eV": {"r²SCAN+rVV10": -1.51, "HSE06-D3(BJ)": -1.5, "optB88-vdW": -1.36, "rev-vdW-DF2": -1.23, "ωB97M-V": -1.29}, "agreement": "The slab's 5 methods with dispersion agree on the sign, and span 0.28 eV, or 19% of r²SCAN+rVV10's value."}, {"quantity": "reaction energy with all the products on the surface, from the reactants apart", "eV": {"r²SCAN+rVV10": -1.47, "HSE06-D3(BJ)": -1.58, "optB88-vdW": -1.3, "rev-vdW-DF2": -1.18, "ωB97M-V": -1.34}, "agreement": "The slab's 5 methods with dispersion agree on the sign, and span 0.40 eV, or 27% of r²SCAN+rVV10's value."}, {"quantity": "reaction energy with the by-product in the gas, from the reactants apart", "eV": {"r²SCAN+rVV10": -0.68, "HSE06-D3(BJ)": -0.94, "optB88-vdW": -0.63, "rev-vdW-DF2": -0.53, "ωB97M-V": -0.72}, "agreement": "The slab's 5 methods with dispersion agree on the sign, and span 0.41 eV, or 60% of r²SCAN+rVV10's value."}, {"quantity": "the same, with the product in its settled form", "eV": {"r²SCAN+rVV10": -1.46, "HSE06-D3(BJ)": -1.52, "optB88-vdW": -1.31, "rev-vdW-DF2": -1.17, "ωB97M-V": -1.5}, "agreement": "The slab's 5 methods with dispersion agree on the sign, and span 0.35 eV, or 24% of r²SCAN+rVV10's value."}, {"quantity": "desorption energy of the by-product, which includes the surface's relaxation afterwards, with no barrier searched for", "eV": {"r²SCAN+rVV10": 0.79, "HSE06-D3(BJ)": 0.64, "optB88-vdW": 0.67, "rev-vdW-DF2": 0.66, "ωB97M-V": 0.62}, "agreement": "The slab's 5 methods with dispersion agree on the sign, and span 0.17 eV, or 22% of r²SCAN+rVV10's value."}], "notes": ["Where two minima follow each other on the path, the saddle between them wasn't located. They can differ in conformation or in bonding.", "HSE06-D3(BJ)'s values are less sure, since the program warned of the saddle and intermediate 1 (dispersion reference change)."], "states": [{"state": "the path's start", "is": "a minimum", "energy_eV": -1.54, "lengths_Å": {"H104–F108": 2.44, "Mo106–O100": 2.01, "O103–H104": 0.96, "H101–O103": 1.6, "Mo106–F108": 1.92, "O100–H101": 1.02}, "bonded_neighbours_Å": {"O100": "H101 1.02, Mo106 2.01, Hf71 2.13", "H101": "O100 1.02", "O103": "H104 0.96, Hf55 2.02", "H104": "O103 0.96", "Mo106": "O107 1.71, O100 2.01, F110 1.84, F109 1.85, F111 1.90, F108 1.92", "F108": "Mo106 1.92"}, "bader_charges_e": {"O100": -1.24, "H101": 0.66, "O103": -1.29, "H104": 0.61, "Mo106": 3.07, "F108": -0.66, "sum over the atoms from the gas": -0.29}, "gap_eV": {"r²SCAN+rVV10": 1.46, "HSE06-D3(BJ)": 2.47}, "dipole_e_Å": -0.06, "other_bonds_since_the_reactants": "Hf69–O107 formed, and O51–Hf55 parted"}, {"state": "the saddle", "is": "a saddle", "energy_eV": -1.51, "lengths_Å": {"H104–F108": 2.32, "Mo106–O100": 1.96, "O103–H104": 0.96, "H101–O103": 1.3, "Mo106–F108": 1.94, "O100–H101": 1.14}, "angles_deg": {"O103–H104–F108": 111, "Mo106–F108–H104": 123, "F108–Mo106–O100": 80, "H101–O100–Mo106": 116}, "imaginary_wavenumber_per_cm": 269, "bonded_neighbours_Å": {"O100": "H101 1.14, Mo106 1.96, Hf71 2.10", "H101": "O100 1.14", "O103": "H104 0.96, Hf55 2.10", "H104": "O103 0.96", "Mo106": "O107 1.72, O100 1.96, F110 1.85, F109 1.86, F111 1.92, F108 1.94", "F108": "Mo106 1.94"}, "bader_charges_e": {"O100": -1.22, "H101": 0.65, "O103": -1.28, "H104": 0.61, "Mo106": 3.07, "F108": -0.67}, "gap_eV": {"r²SCAN+rVV10": 1.78, "HSE06-D3(BJ)": 2.8}, "dipole_e_Å": -0.2, "other_bonds_since_the_reactants": "Hf69–O107 formed"}, {"state": "intermediate 1", "is": "a minimum", "energy_eV": -1.65, "lengths_Å": {"H104–F108": 2.3, "Mo106–O100": 1.88, "O103–H104": 0.96, "H101–O103": 1.01, "Mo106–F108": 1.96, "O100–H101": 1.59}, "bonded_neighbours_Å": {"O100": "Mo106 1.88, Hf71 2.04", "H101": "O103 1.01", "O103": "H104 0.96, H101 1.01, Hf55 2.25", "H104": "O103 0.96", "Mo106": "O107 1.73, O100 1.88, F110 1.87, F109 1.87, F111 1.93, F108 1.96", "F108": "Mo106 1.96"}, "bader_charges_e": {"O100": -1.16, "H101": 0.67, "O103": -1.28, "H104": 0.64, "Mo106": 3.07, "F108": -0.7}, "gap_eV": {"r²SCAN+rVV10": 2.24, "HSE06-D3(BJ)": 3.27}, "dipole_e_Å": -0.25, "other_bonds_since_the_reactants": "Hf69–O107 formed"}, {"state": "the path's end", "is": "a minimum", "energy_eV": -1.47, "lengths_Å": {"H104–F108": 1.05, "Mo106–O100": 1.83, "O103–H104": 1.35, "H101–O103": 0.98, "Mo106–F108": 2.31, "O100–H101": 1.76}, "bonded_neighbours_Å": {"O100": "Mo106 1.83, Hf71 2.07", "H101": "O103 0.98", "O103": "H101 0.98, Hf55 2.08", "H104": "F108 1.05", "Mo106": "O107 1.68, O100 1.83, F109 1.86, F110 1.86, F111 1.92, F108 2.31", "F108": "H104 1.05, Mo106 2.31"}, "bader_charges_e": {"O100": -1.13, "H101": 0.61, "O103": -1.29, "H104": 0.71, "Mo106": 3.0, "F108": -0.76}, "gap_eV": {"r²SCAN+rVV10": 2.18, "HSE06-D3(BJ)": 3.23}, "dipole_e_Å": -0.43}, {"state": "the surface after the step", "is": "a minimum", "lengths_Å": {"Mo106–O100": 1.76, "H101–O103": 0.96, "O100–H101": 3.12}, "bonded_neighbours_Å": {"O100": "Mo106 1.76, Hf71 2.15", "H101": "O103 0.96", "O103": "H101 0.96, Hf55 1.96", "Mo106": "O107 1.69, O100 1.76, F109 1.86, F110 1.87, F111 1.92"}, "bader_charges_e": {"O100": -1.02, "H101": 0.58, "O103": -1.25, "Mo106": 2.93}, "gap_eV": {"r²SCAN+rVV10": 1.83, "HSE06-D3(BJ)": 2.87}, "band_edges_from_the_vacuum_eV": {"r²SCAN+rVV10": {"highest_filled": -6.35, "lowest_empty": -4.52}, "HSE06-D3(BJ)": {"highest_filled": -7.07, "lowest_empty": -4.19}}, "dipole_e_Å": 0.06, "other_bonds_since_the_reactants": "Hf69–O107 formed"}, {"state": "the leaving gas", "is": "a molecule of HF", "lengths_Å": {"H104–F108": 0.92}, "bonded_neighbours_Å": {"H104": "F108 0.92", "F108": "H104 0.92"}, "bader_charges_e": {"H104": 0.72, "F108": -0.72}, "homo_lumo_gap_eV": {"r²SCAN+rVV10": 9.74, "HSE06-D3(BJ)": 10.74}}, {"state": "the settled product", "bonded_neighbours_Å": {"O100": "Mo106 1.75, Hf71 2.21", "H101": "O103 0.96", "O103": "H101 0.96, Hf55 2.14, Mo106 2.24", "Mo106": "O107 1.70, O100 1.75, O103 2.24, F109 1.85, F110 1.93, F111 2.09"}, "bader_charges_e": {"O100": -0.97, "H101": 0.57, "O103": -1.25, "Mo106": 2.92}, "gap_eV": {"r²SCAN+rVV10": 2.14, "HSE06-D3(BJ)": 3.2}, "dipole_e_Å": 0.08}], "vibrations_at_its_top": {"method": "r²SCAN+rVV10, harmonic, with imaginary wavenumbers written as negative", "moving_atoms": "H3F4MoO3", "zero_point_energy_less_the_reactants_eV": -0.06, "wavenumbers_per_cm": [3840, 3400, 1562, 1177, 1074, 929, 919, 722, 688, 673, 649, 637, 586, 535, 520, 398, 353, 342, 340, 302, 289, 267, 219, 196, 178, 171, 156, 122, 80, 66, 49, 40, -225]}, "positions_Å": {"the saddle": "Hf55 4.21 4.75 16.76; Hf69 10.16 8.63 14.89; Hf71 7.51 6.61 15.31; O100 7.20 7.03 17.34; H101 6.36 6.42 17.81; O103 5.38 5.69 18.24; H104 5.39 5.79 19.20; Mo106 8.41 7.93 18.60; O107 9.29 8.63 17.31; F108 7.25 7.02 19.85; F109 9.52 6.45 18.75; F110 9.26 8.75 20.03; F111 7.12 9.35 18.71", "the surface after the step": "Hf55 4.17 4.83 16.92; Hf69 10.17 8.63 14.85; Hf71 7.50 6.60 15.31; O100 7.33 7.17 17.38; H101 4.99 6.17 19.18; O103 4.86 5.37 18.67; Mo106 8.51 7.95 18.43; O107 9.62 8.82 17.49; F109 9.51 6.40 18.69; F110 8.63 8.10 20.28; F111 7.27 9.39 18.70"}, "notes_on_the_results": {"doubts": ["Its rate has the by-product leave before the product takes its settled form, which has more bonds to the face. If the two go together, the reaction may last more readily than its rate says, by up to 2.5 decades in r²SCAN+rVV10 at 250 °C.", "O103–H104 parted between intermediate 1 and the path's end, where no saddle was located, so the saddles given are those of other parts of the step."]}}, {"sort": "scission of its Mo–F bond", "equation": "MoOF₄ → MoOF₃* + F*", "reacting_bonds": {"where_the_path's_search_began": "with the molecule's Mo brought to an OH bonded to one Hf, and its F to a Hf atom bonded to six O", "bonds_to_form": ["Mo106–O100", "F109–Hf73"], "bonds_to_break": ["Mo106–F109"]}, "outcome": "One saddle was found on the path.", "doubts": ["Some of these results are doubtful; see the notes after them."], "values": [{"quantity": "barrier, from the bound molecule to the highest saddle", "eV": {"r²SCAN+rVV10": 0.89, "HSE06-D3(BJ)": 0.74, "optB88-vdW": 0.87, "rev-vdW-DF2": 0.9, "ωB97M-V": 0.92}, "agreement": "The slab's 5 methods with dispersion span 0.18 eV, or 20% of r²SCAN+rVV10's value."}, {"quantity": "energy of the highest saddle, from the reactants apart", "eV": {"r²SCAN+rVV10": -1.47, "HSE06-D3(BJ)": -1.56, "optB88-vdW": -1.33, "rev-vdW-DF2": -1.17, "ωB97M-V": -1.39}, "agreement": "The slab's 5 methods with dispersion agree on the sign, and span 0.39 eV, or 27% of r²SCAN+rVV10's value."}, {"quantity": "reaction energy with all the products on the surface, from the reactants apart", "eV": {"r²SCAN+rVV10": -2.39, "HSE06-D3(BJ)": -2.15, "optB88-vdW": -2.07, "rev-vdW-DF2": -1.86, "ωB97M-V": -2.33}, "agreement": "The slab's 5 methods with dispersion agree on the sign, and span 0.53 eV, or 22% of r²SCAN+rVV10's value."}], "notes": ["HSE06-D3(BJ)'s values are less sure, since the program warned of the path's end (dispersion reference change)."], "states": [{"state": "the saddle", "is": "a saddle", "energy_eV": -1.47, "lengths_Å": {"Mo106–O100": 1.82, "F109–Hf73": 1.98, "Mo106–F109": 3.33}, "angles_deg": {"F109–Mo106–O100": 98, "Mo106–F109–Hf73": 107}, "imaginary_wavenumber_per_cm": 67, "bonded_neighbours_Å": {"Hf73": "F109 1.98, O76 2.08, O59 2.09, O63 2.10, O77 2.17, O66 2.24, O67 2.33", "O100": "Mo106 1.82, Hf71 2.14", "Mo106": "O107 1.67, O100 1.82, F108 1.86, F111 1.86, F110 1.90", "F109": "Hf73 1.98"}, "bader_charges_e": {"Hf73": 2.76, "O100": -1.12, "Mo106": 2.93, "F109": -0.76, "sum over the atoms from the gas": -0.46}, "gap_eV": {"r²SCAN+rVV10": 1.46, "HSE06-D3(BJ)": 2.48}, "dipole_e_Å": 0.29, "other_bonds_since_the_reactants": "H101–O103 formed, and O100–H101 parted"}, {"state": "the path's end", "is": "a minimum", "energy_eV": -2.39, "lengths_Å": {"Mo106–O100": 1.81, "F109–Hf73": 2.1, "Mo106–F109": 3.38}, "bonded_neighbours_Å": {"Hf73": "O59 2.02, O76 2.06, O63 2.07, O77 2.23, O67 2.29, O66 2.46, F109 2.10, F108 2.38", "O100": "Mo106 1.81, Hf71 2.15", "Mo106": "O107 1.67, O100 1.81, O77 2.27, F110 1.91, F111 1.92, F108 1.94", "F109": "Hf73 2.10, Hf74 2.24"}, "bader_charges_e": {"Hf73": 2.74, "O100": -1.09, "Mo106": 2.95, "F109": -0.77, "sum over the atoms from the gas": -0.57}, "gap_eV": {"r²SCAN+rVV10": 1.3, "HSE06-D3(BJ)": 2.33}, "dipole_e_Å": 0.3, "other_bonds_since_the_reactants": "Hf47–O66, Hf73–F108, Hf74–F109, O77–Mo106 and H101–O103 formed, and O100–H101 parted"}], "notes_on_the_results": {"doubts": ["By the path's start, O100–H101 parted too. The energies include that."]}}, {"sort": "addition of the face's O–H to its oxo ligand", "equation": "O–H* + MoOF₄ → O–MoF₄(OH)*", "reacting_bonds": {"where_the_path's_search_began": "at an OH bonded to one Hf, with the proton of a neighbour, an OH bonded to one Hf", "bonds_to_form": ["H104–O107", "Mo106–O100"], "bonds_to_break": ["O103–H104"], "pairs_that_the_search_drew_together": ["H101–O103"], "bonds_free_to_break_or_stay": ["O100–H101"]}, "outcome": "One saddle was found on the path.", "doubts": ["Some of these results are doubtful; see the notes after them."], "values": [{"quantity": "barrier, from the bound molecule to the highest saddle", "eV": {"r²SCAN+rVV10": 1.37, "HSE06-D3(BJ)": 1.38, "optB88-vdW": 1.34, "rev-vdW-DF2": 1.38}, "agreement": "The slab's 4 methods with dispersion span 0.04 eV, or 3% of r²SCAN+rVV10's value."}, {"quantity": "energy of the highest saddle, from the reactants apart", "eV": {"r²SCAN+rVV10": -0.99, "HSE06-D3(BJ)": -0.91, "optB88-vdW": -0.86, "rev-vdW-DF2": -0.7}, "agreement": "The slab's 4 methods with dispersion agree on the sign, and span 0.29 eV, or 29% of r²SCAN+rVV10's value."}, {"quantity": "reaction energy with all the products on the surface, from the reactants apart", "eV": {"r²SCAN+rVV10": -1.17, "HSE06-D3(BJ)": -1.14, "optB88-vdW": -1.07, "rev-vdW-DF2": -0.92}, "agreement": "The slab's 4 methods with dispersion agree on the sign, and span 0.25 eV, or 21% of r²SCAN+rVV10's value."}], "states": [{"state": "the saddle", "is": "a saddle", "energy_eV": -0.99, "lengths_Å": {"H104–O107": 0.96, "Mo106–O100": 1.76, "O103–H104": 3.05, "H101–O103": 0.96, "O100–H101": 3.45}, "angles_deg": {"O103–H104–O107": 85, "H101–O100–Mo106": 92}, "imaginary_wavenumber_per_cm": 209, "bonded_neighbours_Å": {"O100": "Mo106 1.76, Hf71 2.14", "H101": "O103 0.96", "O103": "H101 0.96, Hf55 1.99", "H104": "O107 0.96", "Mo106": "O100 1.76, O107 1.85, F110 1.84, F109 1.89, F108 1.91, F111 1.94", "O107": "H104 0.96, Mo106 1.85"}, "bader_charges_e": {"O100": -0.98, "H101": 0.57, "O103": -1.25, "H104": 0.63, "Mo106": 3.09, "O107": -1.05, "sum over the atoms from the gas": -0.51}, "gap_eV": {"r²SCAN+rVV10": 1.13, "HSE06-D3(BJ)": 2.09}, "dipole_e_Å": 0.31, "other_bonds_since_the_reactants": "Hf24–O51 and Hf73–F111 formed, and O51–Hf55 parted"}, {"state": "the path's end", "is": "a minimum", "energy_eV": -1.17, "lengths_Å": {"H104–O107": 0.97, "Mo106–O100": 1.74, "O103–H104": 3.6, "H101–O103": 0.96, "O100–H101": 2.89}, "bonded_neighbours_Å": {"O100": "Mo106 1.74, Hf71 2.17", "H101": "O103 0.96", "O103": "H101 0.96, Hf55 1.94", "H104": "O107 0.97", "Mo106": "O100 1.74, O107 1.89, F110 1.85, F109 1.90, F111 1.90, F108 1.91", "O107": "H104 0.97, Mo106 1.89"}, "bader_charges_e": {"O100": -0.96, "H101": 0.62, "O103": -1.29, "H104": 0.62, "Mo106": 3.09, "O107": -1.07, "sum over the atoms from the gas": -0.52}, "gap_eV": {"r²SCAN+rVV10": 1.25, "HSE06-D3(BJ)": 2.21}, "dipole_e_Å": 0.29, "other_bonds_since_the_reactants": "O51–Hf55 parted"}], "notes_on_the_results": {"doubts": ["By the saddle, Hf24–O51 formed too. The energies include that.", "At the saddle none of the step's own bonds is clearly forming or breaking: each is either well beyond a bond's length or little changed by the unstable mode, in which H104 moves most. So it's either a very loose saddle or that of another motion on the way, such as a group's turning. Values that rest on it are this path's, and a better path may lie lower."]}}], "rates": {"about": "Rates are by transition-state theory, from each named method's energies on r²SCAN+rVV10's structures, with a value for each temperature. The spread is the range of the methods' logarithms. rev-vdW-DF2 and optB88-vdW are close kin, so their agreement shows little. Gases are ideal, with their translation, rigid rotation, symmetry number and spin. Calculated vibrations are r²SCAN+rVV10's harmonic ones, of the whole molecule and of the surface's light atoms that it engages. A small imaginary one counts as real, and any under 50 cm⁻¹ is raised to that. Estimated vibrations come from a rule of ours, which turns a gas's rigid motions into soft vibrations and is fitted to calculated ones, so their prefactors are only typical ones. On 919 calculated states, most of them outside that fit, it misses the free energy's thermal part by 12% on average (about 13-fold in a rate at 280 °C), and by far more with bulky ligands, so it's shifted to match a like calculated state where there is one. Every site is taken to cover 0.2 nm², to match the calculated one, to ignore its neighbours and to trap each molecule that strikes it while it's empty. Desorption follows from that by detailed balance. “At once” marks a constant over kT/h, about 10¹³ s⁻¹, where this theory fails and no spread is given. A reaction's rate is how fast an unreacted site is converted for good, if that were its only reaction. A product can fall back until its by-product leaves, or until a further step uses it up, which is assumed to take a second. Only the time that a site spends unreacted is counted, so a rate can exceed that step's. The rate includes the wait for a molecule, so it can't exceed the collisions, and methods that all reach that limit may still differ on the barrier. Tunnelling, other conformers and a weakly bound molecule's free gliding are left out, so the spread isn't the whole error. These are single steps on an ideal face, and not rates of growth.", "celsius": [150, 250, 350, 450], "gas_pressure_Pa": 10, "log10_collisions_with_a_site_per_second": [4.3, 4.2, 4.2, 4.2], "the_whole_molecule": {"vibrations": "calculated", "entropy_of_adsorption_J_per_mol_K_at_250_C_and_1_bar": -189, "desorption": {"log10_prefactor_per_second_at_250_C": 17.9, "arrhenius_activation_energy_eV_at_250_C": {"r²SCAN+rVV10": 2.28, "rev-vdW-DF2": 1.99, "optB88-vdW": 2.12, "HSE06-D3(BJ)": 2.21, "ωB97M-V": 2.22}, "log10_rate_constant_per_second": {"r²SCAN+rVV10": [-9.2, -4.0, -0.5, 2.0], "rev-vdW-DF2": [-5.8, -1.3, 1.8, 4.0], "optB88-vdW": [-7.3, -2.5, 0.8, 3.1], "HSE06-D3(BJ)": [-8.5, -3.4, 0.0, 2.4], "ωB97M-V": [-8.6, -3.5, -0.1, 2.4], "spread": [3.4, 2.7, 2.3, 2.0]}}, "log10_share_of_sites_taken_if_it_did_not_react": {"r²SCAN+rVV10": [0.0, 0.0, 0.0, 0.0], "rev-vdW-DF2": [0.0, 0.0, 0.0, -0.2], "optB88-vdW": [0.0, 0.0, 0.0, 0.0], "HSE06-D3(BJ)": [0.0, 0.0, 0.0, 0.0], "ωB97M-V": [0.0, 0.0, 0.0, 0.0], "spread": [0.0, 0.0, 0.0, 0.2]}}, "reactions": [{"equation": "O–H* + MoOF₄ → O–MoOF₃* + HF", "vibrations": "calculated", "over_its_transition_state_from_the_bound_molecule": {"log10_prefactor_per_second_at_250_C": 12.9, "arrhenius_activation_energy_eV_at_250_C": {"r²SCAN+rVV10": 0.77, "rev-vdW-DF2": 0.77, "optB88-vdW": 0.77, "HSE06-D3(BJ)": 0.72, "ωB97M-V": 0.94}, "log10_rate_constant_per_second": {"r²SCAN+rVV10": [3.7, 5.4, 6.6, 7.5], "rev-vdW-DF2": [3.7, 5.4, 6.6, 7.5], "optB88-vdW": [3.7, 5.5, 6.7, 7.5], "HSE06-D3(BJ)": [4.4, 6.0, 7.1, 7.9], "ωB97M-V": [1.6, 3.8, 5.2, 6.3], "spread": [2.8, 2.2, 1.9, 1.6]}}, "log10_reverse_rate_constant_per_second": {"r²SCAN+rVV10": ["at once", "at once", "at once", 13.1], "rev-vdW-DF2": ["at once", "at once", "at once", 13.1], "optB88-vdW": ["at once", "at once", "at once", "at once"], "HSE06-D3(BJ)": [12.1, 12.2, 12.2, 12.3], "ωB97M-V": [12.3, 12.3, 12.4, 12.4]}, "desorption_of_its_by_product": {"log10_prefactor_per_second_at_250_C": 16.9, "arrhenius_activation_energy_eV_at_250_C": {"r²SCAN+rVV10": 0.76, "rev-vdW-DF2": 0.63, "optB88-vdW": 0.64, "HSE06-D3(BJ)": 0.61, "ωB97M-V": 0.59}, "log10_rate_constant_per_second": {"r²SCAN+rVV10": [7.9, 9.6, 10.8, 11.6], "rev-vdW-DF2": [9.5, 10.9, 11.9, 12.6], "optB88-vdW": [9.3, 10.8, 11.7, 12.5], "HSE06-D3(BJ)": [9.7, 11.1, 12.0, 12.7], "ωB97M-V": [9.9, 11.2, 12.1, 12.8], "spread": [2.0, 1.6, 1.3, 1.2]}}, "log10_chance_that_a_colliding_molecule_reacts_before_it_leaves": {"r²SCAN+rVV10": [0.0, 0.0, 0.0, 0.0], "rev-vdW-DF2": [0.0, 0.0, 0.0, 0.0], "optB88-vdW": [0.0, 0.0, 0.0, 0.0], "HSE06-D3(BJ)": [0.0, 0.0, 0.0, 0.0], "ωB97M-V": [0.0, 0.0, 0.0, 0.0], "spread": [0.0, 0.0, 0.0, 0.0]}, "log10_rate_per_site_per_second_if_it_were_the_only_reaction": {"r²SCAN+rVV10": [-2.0, 1.7, 3.9, 4.1], "rev-vdW-DF2": [-0.3, 3.0, 4.2, 4.2], "optB88-vdW": [-0.6, 2.8, 4.1, 4.2], "HSE06-D3(BJ)": [1.9, 4.1, 4.2, 4.2], "ωB97M-V": [-0.8, 2.6, 4.1, 4.2], "spread": [3.9, 2.4, 0.3, 0.1]}}, {"equation": "MoOF₄ → MoOF₃* + F*", "note": "By r²SCAN+rVV10 at 150 °C its product mostly falls back, so its rate rests on the assumed further step, and would be higher if that is quicker.", "vibrations": "calculated", "over_its_transition_state_from_the_bound_molecule": {"log10_prefactor_per_second_at_250_C": 13.8, "arrhenius_activation_energy_eV_at_250_C": {"r²SCAN+rVV10": 0.93, "rev-vdW-DF2": 0.95, "optB88-vdW": 0.91, "HSE06-D3(BJ)": 0.78, "ωB97M-V": 0.96}, "log10_rate_constant_per_second": {"r²SCAN+rVV10": [2.7, 4.9, 6.3, 7.3], "rev-vdW-DF2": [2.6, 4.7, 6.2, 7.2], "optB88-vdW": [3.0, 5.0, 6.4, 7.5], "HSE06-D3(BJ)": [4.5, 6.3, 7.5, 8.4], "ωB97M-V": [2.4, 4.6, 6.1, 7.1], "spread": [2.1, 1.7, 1.4, 1.3]}}, "log10_reverse_rate_constant_per_second": {"r²SCAN+rVV10": [3.7, 5.7, 7.1, 8.2], "rev-vdW-DF2": [6.4, 8.0, 9.0, 9.8], "optB88-vdW": [5.8, 7.5, 8.6, 9.4], "HSE06-D3(BJ)": [7.6, 8.9, 9.8, 10.5], "ωB97M-V": [3.4, 5.5, 6.9, 8.0], "spread": [4.2, 3.4, 2.9, 2.5]}, "log10_rate_of_first_reaching_its_product_per_site_per_second": {"r²SCAN+rVV10": [2.7, 4.1, 4.2, 4.2], "rev-vdW-DF2": [2.6, 4.1, 4.2, 4.2], "optB88-vdW": [2.9, 4.2, 4.2, 4.2], "HSE06-D3(BJ)": [4.1, 4.2, 4.2, 4.2], "ωB97M-V": [2.4, 4.1, 4.2, 4.2], "spread": [1.7, 0.1, 0.0, 0.0]}, "log10_rate_per_site_per_second_if_it_were_the_only_reaction": {"r²SCAN+rVV10": [-1.0, -0.9, -0.9, -0.8], "rev-vdW-DF2": [-3.9, -3.3, -2.8, -2.8], "optB88-vdW": [-2.8, -2.4, -2.1, -2.0], "HSE06-D3(BJ)": [-3.1, -2.6, -2.3, -2.1], "ωB97M-V": [-1.0, -0.9, -0.9, -0.8], "spread": [2.9, 2.4, 1.9, 2.0]}}, {"equation": "O–H* + MoOF₄ → O–MoF₄(OH)*", "note": "By r²SCAN+rVV10 at 150 °C its product mostly falls back, so its rate rests on the assumed further step, and would be higher if that is quicker.", "vibrations": "calculated and estimated", "over_its_transition_state_from_the_bound_molecule": {"log10_prefactor_per_second_at_250_C": 13.8, "log10_rate_constant_per_second": {"r²SCAN+rVV10": [-3.0, 0.2, 2.4, 4.0], "rev-vdW-DF2": [-3.1, 0.2, 2.4, 3.9], "optB88-vdW": [-2.6, 0.5, 2.7, 4.2], "HSE06-D3(BJ)": [-3.1, 0.1, 2.3, 3.9], "spread": [0.5, 0.4, 0.4, 0.3]}}, "log10_rate_per_site_per_second_if_it_were_the_only_reaction": {"r²SCAN+rVV10": [-15.5, -12.6, -10.7, -9.3], "rev-vdW-DF2": [-15.1, -12.3, -10.5, -9.3], "optB88-vdW": [-14.7, -12.0, -10.2, -8.9], "HSE06-D3(BJ)": [-15.0, -12.3, -10.4, -9.1], "spread": [0.8, 0.6, 0.5, 0.4]}}]}, "notes_on_the_results": {"doubts": ["The face has rearranged under the bound molecule, in that 1 of its Hf–O bonds parted. The binding includes that, and no barrier to it was searched for.", "The bound molecule has a bond far longer than in the gas (Mo–F, by 26%), so it's only loosely called whole.", "D3's coefficients for Mo switch near these structures, by a step of about 0.10 eV for each such atom, so HSE06-D3(BJ)'s values are less sure."]}, "run_times": ["placing of the adsorbate's starts, by geometry alone: 4 s on 4 vCPUs (Intel Xeon).", "relaxations with a learned potential, and not DFT, 2 runs (111 atoms): 2 to 33 s each on one shared H100.", "anneals by molecular dynamics, and relaxations with a learned potential, and not DFT, 4 runs (109 to 111 atoms): 35 to 74 s each on one shared H100.", "search for poses with the learned potential PET-MAD-S 1.6.0 and D3 (111 atoms): 1,032 s on 16 vCPUs (AMD EPYC).", "r²SCAN+rVV10 relaxation, with the learned potential PET-MAD choosing the steps, 13 runs (105 to 111 atoms): 48 to 442 s each on 16 vCPUs (AMD EPYC, Intel Xeon).", "r²SCAN+rVV10 single point, with a search for lower electronic states, 18 runs (105 to 111 atoms): 85 to 716 s each on 16 vCPUs (AMD EPYC, Intel Xeon).", "r²SCAN+rVV10 relaxation of a molecule in the DFT code, with the learned potential PET-MAD choosing the steps, 2 runs (2 to 6 atoms): 22 to 30 s each on 8 vCPUs (AMD EPYC, Intel Xeon).", "r²SCAN+rVV10 single point of a molecule in the DFT code, with a search for lower electronic states, 2 runs (2 to 6 atoms): 46 to 47 s each on 8 vCPUs (AMD EPYC, Intel Xeon).", "search for the step's paths with the learned potential PET-MAD and D3(BJ), 3 runs (111 atoms): 2,454 to 3,359 s each on 32 vCPUs (AMD EPYC, Intel Xeon).", "first guesses at the step's saddles with the learned potential PET-MAD and D3(BJ), 3 runs (111 atoms): 291 to 360 s each on 16 vCPUs (AMD EPYC).", "searches for saddles and their ends with a learned potential, and not DFT, 9 runs (111 atoms): 43 to 499 s each on one shared H100.", "turning groups about their bonds, with no energies, 3 runs: 2 s each on 4 vCPUs (AMD EPYC).", "checks of the proposed structures with the learned potential PET-MAD and D3(BJ), 3 runs (111 atoms): 472 to 2,498 s each on 8 vCPUs (AMD EPYC, Intel Xeon).", "r²SCAN+rVV10 search for saddles and their ends in the DFT code, with the learned potential PET-MAD choosing the steps, 3 runs (111 atoms): 2,499 to 7,739 s each on 32 vCPUs (AMD EPYC, Intel Xeon).", "rev-vdW-DF2 single point of a molecule in the DFT code, with a search for lower electronic states, 2 runs (2 to 6 atoms): 17 to 29 s each on 8 vCPUs (AMD EPYC, Intel Xeon).", "optB88-vdW single point of a molecule in the DFT code, with a search for lower electronic states, 2 runs (2 to 6 atoms): 17 to 25 s each on 8 vCPUs (AMD EPYC, Intel Xeon).", "HSE06-D3(BJ) single point of a molecule in the DFT code, with a search for lower electronic states, 2 runs (2 to 6 atoms): 18 to 33 s each on 8 vCPUs (AMD EPYC, Intel Xeon).", "ωB97M-V single point of a molecule in the DFT code, with a search for lower electronic states, 2 runs (2 to 6 atoms): 57 to 58 s each on 8 vCPUs (AMD EPYC, Intel Xeon).", "rev-vdW-DF2 single point, with a search for lower electronic states, 3 runs (105 to 111 atoms): 54 to 156 s each on 16 vCPUs (AMD EPYC, Intel Xeon).", "optB88-vdW single point, with a search for lower electronic states, 3 runs (105 to 111 atoms): 107 to 204 s each on 16 vCPUs (Intel Xeon).", "HSE06-D3(BJ) single point, with a search for lower electronic states, 3 runs (105 to 111 atoms): 608 to 1,248 s each on 16 vCPUs (AMD EPYC, Intel Xeon).", "ωB97M-V single point, with a search for lower electronic states, 3 runs (105 to 111 atoms): 1,789 to 5,636 s each on 16 vCPUs (AMD EPYC, Intel Xeon).", "rev-vdW-DF2 single points on 3 structures in the DFT code, with a search for lower electronic states, 2 runs (111 atoms): 176 to 636 s each on 16 vCPUs (AMD EPYC, Intel Xeon).", "optB88-vdW single points on 3 structures in the DFT code, with a search for lower electronic states, 2 runs (111 atoms): 656 to 2,398 s each on 16 vCPUs (Intel Xeon).", "HSE06-D3(BJ) single points on 3 structures in the DFT code, with a search for lower electronic states, 2 runs (111 atoms): 3,839 to 5,317 s each on 16 vCPUs (Intel Xeon).", "ωB97M-V single points on 3 structures in the DFT code, with a search for lower electronic states (111 atoms): 8,726 s on 16 vCPUs (Intel Xeon).", "rev-vdW-DF2 single points on 5 structures in the DFT code, with a search for lower electronic states (111 atoms): 919 s on 16 vCPUs (Intel Xeon).", "optB88-vdW single points on 5 structures in the DFT code, with a search for lower electronic states (111 atoms): 513 s on 16 vCPUs (Intel Xeon).", "HSE06-D3(BJ) single points on 5 structures in the DFT code, with a search for lower electronic states (111 atoms): 7,204 s on 16 vCPUs (AMD EPYC).", "ωB97M-V single points on 5 structures in the DFT code, with a search for lower electronic states (111 atoms): 7,891 s on 16 vCPUs (AMD EPYC).", "r²SCAN+rVV10 force constants by finite differences in the DFT code, 15 runs (105 to 111 atoms): 333 to 1,799 s each on 16 vCPUs (AMD EPYC, Intel Xeon).", "r²SCAN+rVV10 force constants by finite differences in the DFT code, 2 runs (2 to 6 atoms): 84 to 301 s each on 8 vCPUs (Intel Xeon).", "r²SCAN+rVV10 search for saddles and their ends in the DFT code, with the learned potential PET-MAD choosing the steps, 4 runs (111 atoms): 2,556 to 11,978 s each on 16 vCPUs (AMD EPYC, Intel Xeon)."]}